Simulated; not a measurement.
{"formula": "Zn11In", "space_group": "I4_1/amd", "property": "optical response and colour of a metal", "method": {"name": "r²SCAN", "program": "dft", "known_error": "In our tests on 21 metals, its reflectance near 633 nm missed the measured one by 4 percentage points in the median, but by 19 to 28 in copper, TiN and AuAl₂, and in an earlier test by 38 in VN."}, "notes": ["The spectrum is that of independent particles, without local fields or spin–orbit coupling. The free electrons' damping isn't calculated, but taken as 0.1 eV. The transitions between bands are smeared by 0.1 eV, and their lifetimes, which would smooth peaks and dips, are left out.", "A reflectance is a flat surface's at normal incidence, and the colour is that of its mirror reflection in daylight. They and ε are means over polarisations. The film is free-standing and has that mean ε, and the sunlight is AM1.5G. The sphere is far smaller than the wavelength, and a value for a range is a mean over photon energy.", "The lowest plasmon is taken as the first energy at which ε₁ rises through zero with an ε₂ under 2, or under 5 if that zero is sharp. The strongest peak of energy loss can lie far higher. Over 8 eV ε₁ often grazes zero, so the plasmon can be many eV wide, and another zero could have counted. Its energy hasn't been tested against measurement."], "structure": {"origin_choice": 2, "cell": {"a": 10.712, "c": 6.63}, "sites": [["Zn", "4a", 0, 0.75, 0.125], ["Zn", "8c", 0, 0, 0], ["Zn", "32i", 0.1222, 0.0457, 0.6799], ["In", "4b", 0, 0.25, 0.375]], "relaxed_in": "r²SCAN", "starting_structure": "a calculated one from the Alexandria database"}, "values": {"unscreened_plasma_energy_of_free_electrons_eV": 5.55, "least_unscreened_plasma_energy_over_polarisations_eV": 5.32, "polarisation_of_plasmon_and_onset": "along c", "lowest_plasmon_eV": 11.78, "interband_onset_eV": null, "reflectance_percent": {"450 nm": 83, "550 nm": 83, "633 nm": 83, "650 nm": 82}, "permittivity_at_633_nm": {"ε1": -42, "ε2": 38}, "interband_ε2": {"0.5 eV": 154, "0.75 eV": 118, "1 eV": 93, "1.25 eV": 74, "1.5 eV": 68, "2 eV": 34, "3 eV": 10, "5 eV": 1.7}, "plasmonic_quality_−ε1/ε2_at_633_nm": 1.1, "colour_CIELAB": {"L*": 93, "a*": 0, "b*": 0, "C*": 0}, "sunlight_absorbed_by_an_opaque_piece_percent": 19, "daylight_through_a_10_nm_film_percent": 9, "width_of_hyperbolic_range_eV": 0.0, "absorption_of_a_small_sphere_in_water_um2_per_um3": {"400 to 700 nm": 5.0, "700 to 1350 nm": 1.7}, "mean_interband_ε2_from_800_to_2500_nm": 97}, "ground_state": {"method": "r²SCAN", "program": "dft", "energy_above_hull_meV_per_atom": 38, "magnetic_order": "none"}, "notes_on_the_results": {"notes": ["The free electrons' plasma energy is 5.55 eV (5.3 across c and 6.0 along c). The plasmon is given for light polarised along c, where the crystal conducts best. With the transitions between bands, the lowest plasmon lies at 11.78 eV, where that polarisation's ε₁ rises through zero and ε₂, with the free electrons' part, is 0.70.", "For light polarised along c, the ε₂ of the transitions between bands is already over 1 at 0.3 eV, the lowest energy that is looked at, so no onset is given. A clear window, in which it stays under 1 just above the plasmon, is looked for only where the plasmon lies under 5 eV.", "The absorption of a small sphere of it in water has no strong, clear peak between 0.5 and 5 eV, but rises to 65 μm² per μm³ by 5 eV. The sphere's plasmon needs ε₁ near −3.5 and a small ε₂."]}, "run_times": {"this_property": ["r²SCAN single point with independent-particle optics (24 atoms, 160 k-points, 80-point k-mesh for the optics, 264 bands, k·p interpolation between the k-points): 2.2 min on 4 vCPUs (AMD EPYC)."]}}